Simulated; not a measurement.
{"formula": "Hg3BeTe4", "space_group": "I-42m", "property": "band gap under pressure", "method": {"name": "r²SCAN+rVV10, from cells of slightly less and more volume with the shape and atoms relaxed, at 0 K", "program": "dft", "known_error": "In our tests of r²SCAN on nine mostly stiff crystals without moments, the gap's dE/d ln V was on average 1.0 eV from the measured one and its dE/dP 7 meV per GPa, though a soft crystal's error per GPa can be many times that."}, "notes": ["The remaining notes are on the crystal's structure and ground state.", "The ground state's two gaps alone don't show whether spin–orbit coupling has inverted the bands.", "With spin–orbit coupling a gap in r²SCAN+rVV10 is usually too narrow, unless the bands are inverted, so it needn't be nearer the real one than the gap without."], "caution": "Some of these results are doubtful; see the notes after them.", "values": {"gap_slope_with_pressure_meV_per_GPa": 70.2, "gap_slope_with_log_volume_eV": -3.33, "least_direct_gap_slope_with_log_volume_eV": -3.33, "hydrostatic_bulk_modulus_GPa": 47.4}, "structure": {"cell": {"a": 6.3, "c": 12.514}, "sites": [["Hg", "2a", 0, 0, 0], ["Hg", "4d", 0, 0.5, 0.25], ["Be", "2b", 0, 0, 0.5], ["Te", "8i", 0.2239, 0.2239, 0.3861]], "relaxed_in": "r²SCAN+rVV10", "starting_structure": "a calculated one from the Alexandria database"}, "ground_state": {"method": "r²SCAN+rVV10", "program": "dft", "energy_above_hull_meV_per_atom": 14, "band_gap_eV": 0.45, "band_gap_with_spin_orbit_eV": 0.2, "magnetic_order": "none"}, "notes_on_the_results": {"notes": ["With 2% less and more volume (steps of 0.02 in ln V), and the shape and atoms relaxed, the pressure changes by +0.99 and −0.90 GPa, which is a bulk modulus of 47.4 GPa. Each 1% of volume changes a by 0.33% and c by 0.34%.", "The r²SCAN+rVV10 gap changes by +67 meV when squeezed and by −66 meV when stretched, so dE/d ln V is −3.33 eV and dE/dP is 70.2 meV per GPa.", "The gap stays direct, so the least direct gap has nearly the same slope.", "Spin–orbit coupling more than halves the gap in r²SCAN+rVV10, so these values, which leave it out, may be far off.", "The remaining notes are on the crystal's structure and ground state.", "In r²SCAN+rVV10, a gap as narrow as this crystal's is often half the real one, or less."]}, "run_times": {"this_property": ["r²SCAN+rVV10 relaxation in a fixed cell, 5 runs (8 atoms, 147 k-points): from 7 s to 12 s (both of those: 3 steps) on 16 vCPUs (AMD EPYC), summing to 46 s.", "r²SCAN+rVV10 single point with band energies, 3 runs (8 atoms, 5×5×5 k-mesh, bands at 31 k-points): 17 to 18 s each on 4 vCPUs (AMD EPYC), summing to 53 s.", "Together these used 16 vCPU-minutes."]}}